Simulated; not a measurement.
{"formula": "MnNbO4", "space_group": "C2/m", "property": "magnetocrystalline anisotropy and orbital moments", "method": {"name": "r²SCAN with spin–orbit coupling, in the projected form, by second variation", "program": "dft", "known_error": "Our tests hardly cover such a crystal, and so don't give its error. r²SCAN has no unique form for spins that can tilt. On 60 random magnets with small cells, in the DFT code but with older PAW data and coarser k-meshes, the spin–orbit part in its multicollinear form, which we trust less, differed from the projected form's by a median of 21%, and had the other sign for 6. In the projected form, second variation came within 10% of self-consistent runs for 56 of the 58 of those that had both."}, "notes": ["None of the insulators with first-row d³ or high-spin d⁵ ions that we set against measurement had a measured anisotropy over 0.3 meV per magnetic atom. Where the calculated one was larger, PBE and r²SCAN have differed by as much as a factor of two or three.", "The anisotropy is for 0 K, and includes the dipolar energy. We haven't tested the orbital moments against measurements.", "An element's sites are numbered as they come in the structure.", "The remaining notes are on the crystal's structure and ground state.", "In our tests on oxides, the gap in r²SCAN with a U missed measured ones by 0.5 eV on average, and was about as often too wide as too narrow.", "r²SCAN+U can choose the wrong magnetic order, or give one to a crystal that really has none."], "caution": "Some of these results are doubtful; see the notes after them.", "structure": {"cell": {"a": 12.058, "b": 3.858, "c": 6.93, "beta": 106.65}, "sites": [["Mn", "4i", 0.2007, 0, 0.3075], ["Nb", "4i", 0.105, 0, 0.7319], ["O", "4i", 0.0584, 0, 0.3711], ["O", "4i", 0.1314, 0, 0.9955], ["O", "4i", 0.266, 0, 0.6647], ["O", "4i", 0.36, 0, 0.2982]], "relaxed_in": "r²SCAN+U (U = 1.7 eV on Mn)", "starting_structure": "a calculated one from the Alexandria database"}, "values": {"anisotropy_constant_MJ_per_m3": 1.27, "anisotropy_energy_meV_per_magnetic_atom": 0.61, "easy_axis": "[0.22 0 1]", "hard_axis": "[1 0 −0.19]", "direction_is_clear_of_the_known_error": null, "orbital_moments_μB": {"spins along [0.22 0 1]": {"Mn": -0.025, "O3": 0.002}, "spins along b": {"Mn": -0.008, "O3": -0.001}}}, "ground_state": {"method": "r²SCAN+U", "program": "dft", "energy_above_hull_meV_per_atom": 27, "magnetic_order": "antiferromagnetic"}, "notes_on_the_results": {"notes": ["In the calculated order, spins are parallel out to 3.86 Å, and opposed in all of the Mn–Mn pairs at 5.12 Å and in none at 5.45 Å. The real crystal's pattern can be another.", "These values may be far off, even in sign, since it is an insulator whose Mn has 4 of one spin's d orbitals, and none of the other's, over 80% full.", "Spin–orbit coupling is added to the collinear state by second variation. In r²SCAN the spin moments within atomic spheres are Mn ±3.26, O2 ±0.03, O3 ±0.05 μB. This calculation leaves out the U, so its moments and gap differ from the ground state's. Without spin–orbit coupling, and on a rough k-mesh, the gap is about 0.4 eV.", "The easiest direction comes out as [0.22 0 1]. Spins along b cost 0.61 meV per magnetic atom more, and along [1 0 −0.19], the hardest, 0.87. The barrier between the first two is K = 1.27 MJ/m³.", "In meV per magnetic atom, the energy along b less that along [0.22 0 1] is made of +0.64 from spin–orbit coupling in second variation and −0.03 from the dipolar fields between the atoms (without a sample's shape). Half the change in each element's spin–orbit energy is Mn +0.61, Nb +0.06, O −0.02. That splits what two elements cause together equally between them, and would add up to the first part if second order were exact.", "Orbital moments are means over a site's atoms, projected on orthogonalised (Löwdin) atomic orbitals, in second variation, and positive where parallel to the atom's spin.", "The dipolar part is summed over the spin density of the run without spin–orbit coupling. It leaves out each atom's field on itself, taking an atom to be all the points that lie nearest to it. With touching spheres as the atoms, it would be −0.02 meV per magnetic atom, in place of −0.03.", "In its projected form, r²SCAN sees the spin density only along the direction that is being tested, so a tilt of the spins away from that direction has no exchange field.", "The finest k-mesh has 432 points, with a smearing of 0.05 eV. The directions are compared by their free energies at that smearing. The PAW data and the cutoff, of 594 eV, are the defaults of the DFT code.", "The remaining notes are on the crystal's structure and ground state.", "Another structure of this formula, one built by analogy in space group Cmmm, lies 7 meV per atom below the crystal."]}, "run_times": {"this_property": ["r²SCAN single point (24 atoms, 54 k-points, spin-polarised): 32 s on 4 vCPUs (Intel Xeon).", "NumPy and SciPy, dipolar sum over the spin density: 20 s on 4 vCPUs (Intel Xeon).", "r²SCAN single point with force-theorem magnetic anisotropy, continued from the converged state, 2 runs (24 atoms, 54 k-points, spin-polarised): 1.7 min and 5.3 min (432-point k-mesh for the non-self-consistent bands) on 4 vCPUs (Intel Xeon).", "Together these used 32 vCPU-minutes."]}}